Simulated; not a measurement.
{"formula": "BaCu2", "space_group": "P6/mmm", "property": "electric field gradients and quadrupole couplings", "method": {"name": "r²SCAN", "program": "dft", "known_error": "In our tests on 74 crystals, 83 quadrupole couplings of various elements lay typically 10% from the measured ones, and within 25% four times in five, though small ones can be far off."}, "notes": ["The gradients are for atoms at rest. Vzz is the tensor's principal value of largest size. A coupling is the size of eQVzz/h, for the isotope's tabulated quadrupole moment Q (Stone, IAEA, INDC(NDS)-0833, 2021)."], "caution": "Some of these results are doubtful; see the notes after them.", "values": {"sites": {"Ba": {"Vzz_1e21_V_per_m2": -6.93, "asymmetry": 0.0, "isotope": "137Ba", "quadrupole_coupling_size_MHz": 39.5, "highest_NQR_line_MHz": 19.8}, "Cu": {"Vzz_1e21_V_per_m2": 4.87, "asymmetry": 0.0, "Vzz_axis": "along c", "isotope": "63Cu", "quadrupole_coupling_size_MHz": 25.9, "highest_NQR_line_MHz": 13.0}}}, "structure": {"cell": {"a": 4.357, "c": 4.479}, "sites": [["Ba", "1a", 0, 0, 0], ["Cu", "2d", "1/3", "2/3", 0.5]], "relaxed_in": "r²SCAN", "starting_structure": "a calculated one, made by putting other elements into a structure from the Materials Project or the Crystallography Open Database and relaxing it with the learned potential PET-OMat"}, "ground_state": {"method": "r²SCAN", "program": "dft", "energy_above_hull_meV_per_atom": 42, "magnetic_order": "none"}, "notes_on_the_results": {"notes": ["By Löwdin's projections, Cu's d orbitals hold 9.80 electrons, and dxy + dx²−y² − (dxz + dyz)/2 − dz² is 0.00, with z along the axis of Vzz. These counts move charge from anions to cations, so they compare only between sites with like neighbours, and to about 0.03 electron. A positive imbalance makes Vzz more positive, but uneven p orbitals, which aren't counted, often outweigh it.", "At Ba, a coarser mesh of k-points may change the gradient by up to a quarter, or by 0.04 × 10²¹ V/m² where it is small."]}, "run_times": {"this_property": ["r²SCAN single point with electric field gradients (3 atoms, 16,900 k-points): 16 s on 16 vCPUs (AMD EPYC).", "r²SCAN single point with electric field gradients (3 atoms, 6,498 k-points): 20 s on 4 vCPUs (AMD EPYC).", "r²SCAN single point (3 atoms, 15×15×15 k-mesh): 16 s on 4 vCPUs (AMD EPYC).", "Together these used 6.7 vCPU-minutes."]}}